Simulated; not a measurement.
{"formula": "Na3Y3IrO8", "space_group": "R-3m", "property": "magnetic ground state among collinear orders", "method": {"name": "r²SCAN", "program": "The DFT code, and the DFT code for spin–orbit coupling, in r²SCAN's locally collinear form", "known_error": "On insulators without a U in our tests, it told rightly whether a magnet has a net moment or is an antiferromagnet in 124 of 135, missed measured ordered moments by 0.4 μB on average, and gave an order to 9 of 22 that really have none. Its competing phases and elements may have used any of our builds. Put on one zero, their energies agreed within 0.13 meV per atom in nine of ten, but about one magnetic run in fifty ended in another state."}, "notes": ["The moments are spins alone, and a site's is that within a sphere whose radius is about 0.4 of its atom's shortest bond. That holds only a third to three quarters of a 4d or 5d ion's spin.", "A label such as O2 counts that element's sites, in the structure's order.", "The values with spin–orbit coupling rest on a further run, with no atom moved and the spins started along c. All the others leave it out.", "The magnetic orders were compared without spin–orbit coupling, which is strong on Ir, and can change which is lowest."], "caution": "Some of these results are doubtful; see the notes after them.", "values": {"magnetic_order": "antiferromagnetic", "kind_of_order_is_decided_in_this_method": true, "net_moment_μB_per_formula_unit": 0.0, "site_moments_μB": {"Ir": [0.51, -0.51], "O2": [0.07, -0.07, 0.0]}, "with_spin_orbit": {"sizes_of_spin_moments_μB": {"Ir": 0.08}}, "without_it_on_the_same_k_points": {"sizes_of_spin_moments_μB": {"Ir": 0.51}}, "list_of_orders": [{"order": "the ground state's order (spins opposed in all of the Ir–Ir pairs at 6.64 Å, 1/3 at 6.66 Å and half at 6.68 Å)", "energy_meV_per_magnetic_atom": -7.0}, {"order": "spins opposed in none of the Ir–Ir pairs at 6.64 Å, all at 6.66 Å and none at 6.68 Å", "energy_meV_per_magnetic_atom": -0.9}, {"order": "spins opposed in none of the Ir–Ir pairs at 6.64 Å, 1/3 at 6.66 Å and all at 6.68 Å", "energy_meV_per_magnetic_atom": -0.9}, {"order": "parallel spins", "energy_meV_per_magnetic_atom": 0}]}, "structure": {"cell": {"a": 6.651, "c": 16.371}, "sites": [["Na", "9d", 0.5, 0, 0.5], ["Y", "9e", 0.5, 0, 0], ["Ir", "3a", 0, 0, 0], ["O", "6c", 0, 0, 0.263], ["O", "18h", 0.1522, 0.8478, 0.0675]], "relaxed_in": "r²SCAN", "starting_structure": "a calculated one from the Alexandria database"}, "ground_state": {"method": "r²SCAN", "program": "The DFT code, and the DFT code for spin–orbit coupling, in r²SCAN's locally collinear form", "energy_above_hull_meV_per_atom": 89}, "notes_on_the_results": {"notes": ["By their coarse meshes of k-points, the list's energies can be several meV off.", "The runs in the list of orders may have filled the orbitals otherwise than the ground state, in which case their energies don't measure only the coupling of its spins.", "Spins are opposed in 2/3 of the Ir–Ir pairs at 6.65 Å and in 1/3 at 6.67 Å. The spins form alternating (101) layers, 5.4 Å apart. With its spins parallel, the net moment is 1.00 μB per formula unit, which counts the spin outside the spheres too.", "This is the lowest state found from 12 collinear starts. The list's distances and energies, per Ir, are from rougher runs with fewer k-points, on one structure close to the final one. With the two compared states relaxed and with the full k-points, this state lies 7.0 meV per Ir below parallel spins. The list leaves out further states, from +0.1 up.", "Parallel spins gain 55 meV per Ir on leaving the crystal's symmetry, under which the electrons share a degenerate level's orbitals equally. That comes from filling some of those orbitals rather than others, together with the distortion, and mostly from the filling if the atoms hardly move. The comparison of the orders allows for it.", "A distortion to a lower symmetry strains the crystal by up to 0.5% and shifts atoms by up to 0.04 Å, which is averaged out in the structure that is given. Before that averaging, Ir has 6 O (4 at 2.05 and 2 at 2.13 Å).", "Without a U, the gap in r²SCAN of a compound with moments on an open d shell can be several times too narrow.", "The two runs' gaps are 0.51 eV with the coupling and 0.37 eV without it, and the gap that is given adds that change to the ground state's own. With the coupling, single spins ended up to 67° from their starting order and axis, so its changes include that.", "With spin–orbit coupling, Ir's spin density can point many ways within each atom, and r²SCAN has no unique form for that. The run with it takes the locally collinear form, which follows the spin's direction at each point. The gap and Ir's spin can depend strongly on that choice, and on the code. The projected form, which is the DFT code's default and takes only the spin along one axis, tends to give narrower gaps, and the multicollinear form wider ones. None is known to be the most accurate.", "The integral of the spin density's size, whatever its direction, is 1.06 μB per formula unit with the coupling and 1.10 without it."]}}